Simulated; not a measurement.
{"material": "amorphous SiO₂/largely crystalline HfO₂ with an oxide layer of Tb", "family": "dipole layers between amorphous silica and largely crystalline hafnia", "design": {"dopant": "Tb", "codopant": null, "share": 50}, "added_cations_1e14_per_cm2": {"Tb": 7.26}, "method": "Learned potentials made this structure. NEP89 quenched the two films, and PET-MAD relaxed them, and then, with every mass set to 25 u, melted the middle of the stack at 5000 K, held it at 3200 K for 4.5 ps, cooled it to 1400 K in 9 ps and then to 100 K, and relaxed it. r²SCAN in our DFT code at 500 eV (PAW, Γ point, dipole correction) then relaxed it for up to 12 steps, towards 0.12 eV/Å. Atoms tagged 0 stayed where the potentials put them, and those tagged 2 moved as one body. The undoped stacks' and crystalline oxides' values were calculated beforehand in our DFT code, with the same PAW files. A threshold shift is the vacuum step of a blank, which is the same stack with a layer of HfO₂, less this stack's. The learned potential is poor for open 4f shells, so it melted Y in place of Tb, and only the DFT relaxation tells the two apart. There Tb is trivalent, with its 4f electrons held in the core, so their levels are left out of the gap.", "check_against_measurements": "This method missed its check: for six elements, differences between mean shifts were 0.32 V off, where 0.25 was allowed and predicting no change gives 0.44. That supports a large change's direction, and not its size. The other quantities are unchecked. No measured shift was compared for Tb.", "limits": "There is no silicon channel, gate metal or fixed charge, and the layer was put at the interface by hand. The potentials have no explicit long-range electrostatics. PET-MAD's energies favour large dipoles more than r²SCAN's do, so it probably exaggerates differences between layers. The slab's free faces can set its gap. The melt's height is fixed by an assumed volume for each oxide, which the added thickness mostly repeats.", "note": "This is one small glass. Its step scatters from glass to glass by 0.6 to 1.2 V, depending on the layer, so only the mean of many is a prediction. A state's shares are as our DFT code divides it among the atoms, and another division would give other shares.", "caution": "Some of these results are doubtful; see the notes after them.", "zero_of_the_shifts": "The blank only adds HfO₂ to HfO₂, which should shift nothing, yet its vacuum step lies 0.26 ± 0.05 V from that of the stack with no layer, for an unknown cause. So the zero of these shifts is unsure by about that much, and those from the blank were mostly more negative than the measured ones.", "threshold_shift_of_all_cells_V": {"mean": -0.387, "standard_error": 0.08, "cells": 128, "mean_from_the_stack_with_no_layer": -0.123}, "r2SCAN": {"vacuum_step_hafnia_less_silica_eV": -0.938, "slab_gap_eV": 4.095, "highest_filled_state_shares": {"O": 0.94, "Si": 0.0, "Hf": 0.05, "Tb": 0.01}, "lowest_empty_state_shares": {"O": 0.39, "Si": 0.0, "Hf": 0.61, "Tb": 0.0}, "threshold_shift_V": -0.476, "largest_force_left_eV_per_angstrom": 0.102, "dopants": {"Tb": {"effective_coordination_number": 4.29, "oxygen_bond_angstrom": 2.223, "share_of_its_oxygens_on_Si": 0.46, "share_of_its_oxygens_on_Hf": 0.58}}, "Si_O_Si_bridges": 39, "oxygens_on_one_Si": 18, "O_O_bonds": 0}, "structure_from_the_learned_potentials": {"cell_angstrom": [10.5, 10.5, 29.0], "elements": "O O O O O Si Si O Si Si Si O Si Si O O O Si O Si Si O O Si Si Si O O O O O Si O O O O O O O O Si O O O Si O O O O O O O O Si O O O Si Si O Si Si Si O Si O Si O O O O O Hf O O O Hf O Hf O O O O O O O Hf O O O Hf Hf O O O O Hf O O O O O O Hf Hf O Hf O Hf O O Hf O O Hf Hf O O Hf O Hf O Hf O Hf O Hf O O Hf O Hf O O Hf O O O O O O O Hf Hf O O O Tb O Tb O O Tb O Tb O Tb O O Tb Tb O O Tb", "tags": "10101100000011110010110100110001001100111010000101011100101101001011011021122222121211221221222121211111111222211122211221121112221212122121121111111111111111111111", "positions_angstrom": [[10.334, 7.419, 10.682], [6.463, 9.793, 5.131], [6.694, 3.815, 15.286], [7.145, 3.904, 5.512], [7.837, 8.701, 14.607], [9.38, 0.743, 8.919], [5.062, 9.721, 5.969], [4.737, 3.018, 6.055], [2.286, 0.317, 6.049], [1.471, 7.931, 7.318], [6.609, 5.971, 8.404], [3.157, 4.156, 7.785], [0.209, 5.829, 10.651], [7.529, 4.796, 14.275], [1.382, 8.253, 8.877], [8.425, 5.771, 15.286], [5.326, 6.929, 8.03], [5.747, 4.28, 6.247], [0.32, 5.089, 12.059], [3.699, 2.698, 7.245], [0.653, 8.792, 10.192], [4.973, 4.045, 10.337], [3.79, 0.089, 5.413], [5.112, 3.453, 15.279], [8.681, 3.822, 6.08], [6.807, 9.943, 8.399], [10.063, 10.028, 9.786], [2.659, 1.456, 13.492], [4.597, 8.189, 5.86], [6.177, 4.528, 7.798], [0.676, 4.201, 8.424], [4.18, 2.702, 9.997], [8.748, 3.639, 7.7], [8.982, 10.395, 5.192], [8.316, 3.856, 13.253], [6.77, 6.305, 9.996], [1.889, 9.407, 6.761], [8.011, 6.479, 7.684], [9.668, 2.226, 9.714], [7.745, 0.686, 8.934], [2.131, 4.33, 9.056], [4.516, 2.015, 8.464], [1.419, 1.99, 19.56], [9.978, 0.842, 7.408], [9.97, 1.032, 5.792], [5.452, 10.163, 7.508], [8.366, 7.775, 5.369], [1.765, 5.65, 9.981], [2.732, 6.909, 7.066], [1.629, 9.252, 11.346], [0.962, 0.732, 5.185], [8.082, 0.788, 15.494], [2.548, 3.053, 9.952], [3.657, 2.488, 12.788], [9.45, 2.54, 5.433], [2.49, 1.681, 6.922], [7.753, 8.094, 11.741], [7.912, 9.303, 5.71], [6.57, 7.82, 10.73], [5.094, 7.668, 11.4], [9.066, 6.73, 6.424], [8.148, 5.964, 16.895], [4.341, 6.862, 6.72], [4.889, 5.607, 5.815], [1.075, 8.156, 15.049], [9.337, 5.275, 5.742], [9.741, 3.729, 8.945], [6.467, 9.014, 9.634], [0.046, 7.358, 6.754], [6.41, 5.79, 13.58], [9.464, 4.937, 9.987], [7.828, 9.237, 7.344], [9.624, 9.358, 22.329], [1.743, 9.212, 19.459], [10.332, 0.692, 13.179], [0.237, 0.608, 22.049], [6.956, 7.607, 23.42], [5.805, 2.357, 23.859], [4.365, 2.356, 22.339], [2.996, 9.349, 23.801], [2.185, 9.263, 14.467], [0.552, 5.858, 23.865], [5.075, 9.305, 13.965], [5.805, 5.861, 23.859], [8.745, 7.373, 17.565], [8.959, 2.397, 19.883], [6.957, 4.108, 23.425], [2.995, 5.852, 23.813], [3.91, 0.467, 18.176], [0.238, 4.106, 22.052], [9.622, 2.358, 22.332], [2.88, 7.593, 19.751], [2.959, 0.606, 21.854], [5.485, 4.106, 22.043], [2.996, 2.348, 23.818], [4.369, 7.587, 18.239], [9.623, 5.858, 22.328], [4.988, 2.254, 16.36], [0.553, 2.355, 23.869], [1.143, 3.999, 18.061], [6.317, 3.794, 18.933], [3.836, 4.219, 18.221], [1.237, 4.495, 14.955], [1.668, 5.496, 13.421], [8.49, 9.661, 16.359], [8.691, 4.67, 17.742], [5.022, 2.305, 18.378], [5.486, 7.604, 22.034], [4.368, 5.854, 22.338], [2.962, 7.594, 21.853], [8.244, 2.361, 23.797], [8.516, 7.587, 19.667], [4.236, 9.373, 20.247], [4.291, 5.926, 20.287], [1.705, 7.603, 23.438], [1.703, 4.103, 23.445], [8.213, 4.108, 21.84], [7.049, 9.038, 19.458], [5.36, 5.696, 18.623], [8.212, 0.612, 21.84], [6.953, 0.608, 23.422], [6.389, 0.908, 18.867], [2.656, 0.42, 19.773], [8.244, 9.358, 23.79], [2.381, 3.977, 19.653], [3.962, 2.36, 20.146], [8.172, 0.381, 19.69], [2.96, 4.095, 21.861], [0.554, 9.355, 23.866], [4.37, 9.354, 22.331], [9.163, 0.268, 17.991], [1.705, 0.604, 23.44], [7.016, 6.149, 19.652], [0.241, 7.608, 22.044], [8.148, 4.328, 19.678], [5.805, 9.358, 23.852], [8.245, 5.861, 23.792], [1.863, 5.953, 19.495], [8.215, 7.605, 21.837], [9.433, 9.32, 20.262], [9.461, 5.838, 20.23], [5.483, 0.608, 22.037], [1.225, 0.574, 14.562], [5.366, 9.479, 18.432], [4.997, 2.596, 13.795], [0.953, 1.479, 16.21], [4.129, 4.69, 15.45], [2.264, 5.185, 16.641], [6.397, 9.268, 16.698], [10.441, 2.26, 17.862], [3.302, 6.681, 13.099], [7.7, 0.574, 12.586], [9.054, 2.144, 12.28], [10.387, 9.289, 15.397], [6.348, 0.562, 14.263], [1.703, 7.23, 16.177], [6.034, 7.649, 14.997], [3.157, 4.024, 12.624], [4.22, 1.782, 11.38], [9.103, 9.148, 12.958], [3.438, 8.771, 12.583], [0.556, 7.306, 13.76], [6.502, 6.204, 16.925], [4.865, 5.506, 11.969]]}, "structure_after_r2SCAN": {"cell_angstrom": [10.5, 10.5, 29.0], "elements": "O O O O O Si Si O Si Si Si O Si Si O O O Si O Si Si O O Si Si Si O O O O O Si O O O O O O O O Si O O O Si O O O O O O O O Si O O O Si Si O Si Si Si O Si O Si O O O O O Hf O O O Hf O Hf O O O O O O O Hf O O O Hf Hf O O O O Hf O O O O O O Hf Hf O Hf O Hf O O Hf O O Hf Hf O O Hf O Hf O Hf O Hf O Hf O O Hf O Hf O O Hf O O O O O O O Hf Hf O O O Tb O Tb O O Tb O Tb O Tb O O Tb Tb O O Tb", "tags": "10101100000011110010110100110001001100111010000101011100101101001011011021122222121211221221222121211111111222211122211221121112221212122121121111111111111111111111", "positions_angstrom": [[10.374, 7.423, 10.75], [6.463, 9.793, 5.131], [6.847, 3.502, 15.204], [7.145, 3.904, 5.512], [7.984, 8.273, 14.662], [9.395, 0.74, 8.919], [5.062, 9.721, 5.969], [4.737, 3.018, 6.055], [2.286, 0.317, 6.049], [1.471, 7.931, 7.318], [6.609, 5.971, 8.404], [3.157, 4.156, 7.785], [0.235, 5.822, 10.678], [7.685, 4.529, 14.239], [1.351, 8.249, 8.873], [8.646, 5.386, 15.276], [5.326, 6.929, 8.03], [5.747, 4.28, 6.247], [0.393, 5.028, 12.045], [3.699, 2.698, 7.245], [0.68, 8.792, 10.218], [5.043, 3.966, 10.334], [3.79, 0.089, 5.413], [5.246, 3.22, 15.253], [8.681, 3.822, 6.08], [6.807, 9.943, 8.399], [10.083, 10.044, 9.81], [2.733, 1.276, 13.451], [4.597, 8.189, 5.86], [6.177, 4.528, 7.798], [0.676, 4.201, 8.424], [4.187, 2.666, 9.993], [8.748, 3.639, 7.7], [8.982, 10.395, 5.192], [8.443, 3.637, 13.157], [6.784, 6.256, 9.987], [1.889, 9.407, 6.761], [8.011, 6.479, 7.684], [9.67, 2.227, 9.695], [7.756, 0.676, 8.942], [2.133, 4.334, 9.057], [4.516, 2.015, 8.464], [1.562, 1.64, 19.5], [9.978, 0.842, 7.408], [9.97, 1.032, 5.792], [5.452, 10.163, 7.508], [8.366, 7.775, 5.369], [1.778, 5.666, 9.961], [2.732, 6.909, 7.066], [1.695, 9.223, 11.346], [0.962, 0.732, 5.185], [8.176, 0.448, 15.52], [2.564, 3.063, 9.954], [3.712, 2.335, 12.764], [9.45, 2.54, 5.433], [2.49, 1.681, 6.922], [7.778, 7.995, 11.706], [7.912, 9.303, 5.71], [6.585, 7.774, 10.708], [5.124, 7.565, 11.384], [9.066, 6.73, 6.424], [8.324, 5.59, 16.868], [4.341, 6.862, 6.72], [4.889, 5.607, 5.815], [1.213, 7.982, 15.089], [9.337, 5.275, 5.742], [9.738, 3.748, 8.953], [6.482, 8.984, 9.623], [0.046, 7.358, 6.754], [6.574, 5.562, 13.594], [9.478, 4.976, 9.973], [7.828, 9.237, 7.344], [9.758, 8.979, 22.286], [1.911, 8.858, 19.419], [10.373, 0.484, 13.151], [0.371, 0.229, 22.006], [7.09, 7.229, 23.377], [5.939, 1.979, 23.816], [4.499, 1.977, 22.296], [3.13, 8.97, 23.758], [2.309, 9.101, 14.508], [0.686, 5.479, 23.822], [5.181, 9.091, 13.986], [5.939, 5.482, 23.816], [8.91, 6.99, 17.554], [9.102, 2.027, 19.875], [7.091, 3.73, 23.382], [3.129, 5.474, 23.77], [4.06, 0.121, 18.128], [0.372, 3.727, 22.009], [9.756, 1.979, 22.288], [3.044, 7.239, 19.698], [3.093, 0.227, 21.811], [5.619, 3.727, 22.0], [3.13, 1.97, 23.775], [4.533, 7.211, 18.184], [9.757, 5.479, 22.285], [5.164, 1.945, 16.268], [0.687, 1.976, 23.826], [1.331, 3.652, 18.015], [6.475, 3.411, 18.884], [4.004, 3.834, 18.179], [1.386, 4.382, 14.964], [1.785, 5.344, 13.406], [8.605, 9.323, 16.361], [8.858, 4.282, 17.717], [5.165, 1.942, 18.317], [5.62, 7.225, 21.99], [4.502, 5.475, 22.295], [3.096, 7.215, 21.81], [8.378, 1.983, 23.754], [8.663, 7.214, 19.637], [4.389, 9.008, 20.202], [4.437, 5.55, 20.242], [1.839, 7.224, 23.395], [1.837, 3.724, 23.402], [8.347, 3.729, 21.797], [7.202, 8.671, 19.411], [5.52, 5.316, 18.583], [8.346, 0.233, 21.797], [7.087, 0.23, 23.379], [6.535, 0.546, 18.83], [2.794, 0.075, 19.725], [8.378, 8.98, 23.746], [2.551, 3.601, 19.598], [4.114, 1.985, 20.096], [8.324, 0.01, 19.654], [3.094, 3.717, 21.818], [0.688, 8.977, 23.823], [4.504, 8.975, 22.288], [9.315, -0.078, 17.97], [1.839, 0.225, 23.397], [7.163, 5.763, 19.627], [0.375, 7.23, 22.001], [8.282, 3.955, 19.658], [5.939, 8.979, 23.809], [8.379, 5.483, 23.749], [2.053, 5.611, 19.331], [8.349, 7.227, 21.794], [9.578, 8.94, 20.219], [9.61, 5.462, 20.187], [5.617, 0.229, 21.994], [1.292, 0.374, 14.51], [5.513, 9.133, 18.42], [5.059, 2.429, 13.75], [1.05, 1.286, 16.134], [4.315, 4.479, 15.508], [2.398, 5.016, 16.702], [6.508, 8.94, 16.68], [10.511, 2.0, 17.812], [3.455, 6.518, 13.171], [7.701, 0.337, 12.686], [9.051, 1.865, 12.199], [10.49, 9.086, 15.382], [6.343, 0.392, 14.402], [1.828, 7.1, 16.257], [6.077, 7.379, 15.023], [3.222, 3.875, 12.615], [4.235, 1.688, 11.322], [9.142, 8.951, 13.004], [3.514, 8.623, 12.609], [0.734, 7.139, 13.783], [6.684, 5.829, 16.902], [5.006, 5.38, 11.998]]}, "notes_on_the_results": {"known_limit": "Where our DFT code holds a lanthanide's 4f shell in the core, it uses pslibrary's PAW files with an added f projector. That projector was set by agreement with VASP, so a repeat in VASP isn't wholly independent. "}, "run_times": ["melt and quench of 2 cells with the learned potential PET-MAD, 64 runs (164 atoms): 2,140 to 5,360 s each on 4 vCPUs (AMD EPYC, Intel Xeon).", "r²SCAN relaxation in our DFT code, 128 runs (164 atoms): 125 to 1,209 s each on 16 vCPUs (AMD EPYC, Intel Xeon).", "HSE06 single point in our DFT code, 4 runs (164 atoms): 485 to 1,834 s each on 16 vCPUs (AMD EPYC, Intel Xeon)."]}